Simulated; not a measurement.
{"formula": "TiMnB3", "space_group": "Cmcm", "property": "Bader charges", "method": {"name": "r²SCAN, with Bader's analysis of the density", "program": "our DFT code", "known_error": "In our tests on over 100 crystals, our DFT code's and VASP's mean charges of an element differed by 0.01 e in the median, and by about 0.3 e at most, in perchlorates, where our DFT code's match a calculation with all the electrons."}, "notes": ["Sites are numbered by element in the order of the structure's list, and are given only where an element's atoms differ by 0.05 e or more.", "A Bader charge is not an oxidation state: in a salt it's usually smaller, and in an alloy it also counts how the atoms share the space.", "Our own script averages the atoms' charges, and gives any maximum of the density on a bond between two like atoms of a non-metal or metalloid to those atoms.", "Electrons between the atoms, as in an electride, count as an atom's unless the density has a maximum there.", "The remaining notes are on the crystal's structure and ground state.", "r²SCAN can give a metal moments that are too large, or that the real one lacks, and can choose the wrong order."], "values": {"mean_charges_e": {"Ti": 1.55, "Mn": 0.7, "B": -0.75}, "charges_of_unlike_sites_e": {"B1": -0.75, "B2": -0.78, "B3": -0.71}, "mean_basin_volumes_Å3": {"Ti": 8.0, "Mn": 9.5, "B": 8.4}}, "structure": {"cell": {"a": 3.144, "b": 18.06, "c": 2.998}, "sites": [["Ti", "4c", 0, 0.073, 0.25], ["Mn", "4c", 0, 0.7944, 0.25], ["B", "4c", 0, 0.3782, 0.25], ["B", "4c", 0, 0.4755, 0.25], ["B", "4c", 0, 0.6739, 0.25]], "relaxed_in": "r²SCAN", "starting_structure": "a calculated one, made by putting other elements into a structure from the Materials Project or the Crystallography Open Database and relaxing it with the learned potential PET-OMat"}, "ground_state": {"method": "r²SCAN", "program": "our DFT code", "energy_above_hull_meV_per_atom": 26, "magnetic_order": "antiferromagnetic"}, "run_times": {"this_property": ["Our DFT code, r²SCAN single point with Bader charges (20 atoms, 528 k-points, spin-polarised): 45 s on 16 vCPUs (AMD EPYC)."]}}